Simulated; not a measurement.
{"series": "Wet etching by NH₂OH, by its O, with 3 further water molecules: Si–N(SiH₃)₂, with NH₂ or F on the centre", "what_changes": "the number of F groups on the centre", "about": "These values are gathered from the members' own records, and the series may have further members that aren't given here. A pair of members is compared in the methods that have both. The methods disagree on it if two put it in opposite orders, each by more than any stated margin, and it's otherwise too close to tell if one is within that margin. Signs are counted likewise. A percentage is null where the mean size is within the margin. Agreement between methods doesn't show that they're right.", "quantities": [{"quantity": "the free-energy barrier at 25 °C, in kJ/mol, as the largest rise from the separate reactants, their complex or an intermediate", "methods_and_checks": ["Each cluster is a free molecule, whose name gives the bond that breaks after a dash, or as atoms 1 and 2 of its SMILES, and one step's rate isn't a film's etch rate. The functionals' values are def2-TZVPD single points by PySCF 2.15.1, in SMD water unless another continuum is named, on B3LYP-D4's structures, which a learned potential proposed, and with B3LYP-D4's vibrations. Any CCSD(T) is Psi4 1.11's DLPNO, with MP2's correction to the basis limit and ωB97M-V's solvation. The separate reactants are the cluster alone, and the etchant with its waters, each at 1 mol/L but for water, which is pure. Every method's barrier is along the path whose top is the lowest found by ωB97M-V, though it may start from a minimum beside that path, and every method's highest free energy is on that same path, which needn't be the lowest by the other methods. These calculations missed their check against measurements. ωB97M-V's barriers are 13 kJ/mol (17%) off on average for molecules in water, and order 49 of 53 clearly different pairs rightly, but its differences are about as far off as the measured ones are large. Against films' etch rates it's 27 kJ/mol (30%) off for Si, Ge and their compounds, and 44 (54%) too low for metals' oxides. It orders only 24 of 35 clear pairs of films rightly, and wrongly makes nitride faster than silica in dilute HF, and Ge slower than Si in H₂O₂."], "members": [{"member": "Si(NH₂)₃–N(SiH₃)₂", "note": "Associative. Its record lists a doubt.", "ωB97M-V": 71.5, "PBE0-D3(BJ)": 66.4, "r²SCAN-D4": 60.5, "LC-ωPBE-D3(BJ)": 73.9, "ωB97M-V in C-PCM": 85.5}, {"member": "SiF₃–N(SiH₃)₂", "note": "Associative.", "ωB97M-V": 58.3, "PBE0-D3(BJ)": 62.0, "LC-ωPBE-D3(BJ)": 65.5, "ωB97M-V in C-PCM": 57.8}]}, {"quantity": "the path's highest free energy above the separate reactants at 25 °C, in kJ/mol", "methods_and_checks": ["Each cluster is a free molecule, whose name gives the bond that breaks after a dash, or as atoms 1 and 2 of its SMILES, and one step's rate isn't a film's etch rate. The functionals' values are def2-TZVPD single points by PySCF 2.15.1, in SMD water unless another continuum is named, on B3LYP-D4's structures, which a learned potential proposed, and with B3LYP-D4's vibrations. Any CCSD(T) is Psi4 1.11's DLPNO, with MP2's correction to the basis limit and ωB97M-V's solvation. The separate reactants are the cluster alone, and the etchant with its waters, each at 1 mol/L but for water, which is pure. Every method's barrier is along the path whose top is the lowest found by ωB97M-V, though it may start from a minimum beside that path, and every method's highest free energy is on that same path, which needn't be the lowest by the other methods. These calculations missed their check against measurements. ωB97M-V's barriers are 13 kJ/mol (17%) off on average for molecules in water, and order 49 of 53 clearly different pairs rightly, but its differences are about as far off as the measured ones are large. Against films' etch rates it's 27 kJ/mol (30%) off for Si, Ge and their compounds, and 44 (54%) too low for metals' oxides. It orders only 24 of 35 clear pairs of films rightly, and wrongly makes nitride faster than silica in dilute HF, and Ge slower than Si in H₂O₂."], "members": [{"member": "Si(NH₂)₃–N(SiH₃)₂", "ωB97M-V": 71.5, "PBE0-D3(BJ)": 66.4, "r²SCAN-D4": 59.2, "LC-ωPBE-D3(BJ)": 68.6, "ωB97M-V in C-PCM": 85.5}, {"member": "SiF₃–N(SiH₃)₂", "ωB97M-V": 37.8, "PBE0-D3(BJ)": 44.1, "r²SCAN-D4": 37.8, "LC-ωPBE-D3(BJ)": 42.3, "ωB97M-V in C-PCM": 42.0}], "agreement": {"margin": 4.0, "all methods": {"on_each_member's_sign": {"agree": 2, "disagree": 0}, "on_each_pair's_order": {"agree": 1, "disagree": 0}}, "PBE0-D3(BJ) against ωB97M-V": {"on_each_member's_sign": {"agree": 2, "disagree": 0}, "on_each_pair's_order": {"agree": 1, "disagree": 0}, "mean_difference": 0.6, "mean_absolute_difference_as_percent_of_the_mean_size": 10.4, "mean_absolute_difference_in_changes_between_members_as_percent_of_their_mean_size": 33.8}, "r²SCAN-D4 against ωB97M-V": {"on_each_member's_sign": {"agree": 2, "disagree": 0}, "on_each_pair's_order": {"agree": 1, "disagree": 0}, "mean_difference": -6.15, "mean_absolute_difference_as_percent_of_the_mean_size": 11.3, "mean_absolute_difference_in_changes_between_members_as_percent_of_their_mean_size": 36.5}, "LC-ωPBE-D3(BJ) against ωB97M-V": {"on_each_member's_sign": {"agree": 2, "disagree": 0}, "on_each_pair's_order": {"agree": 1, "disagree": 0}, "mean_difference": 0.8, "mean_absolute_difference_as_percent_of_the_mean_size": 6.8, "mean_absolute_difference_in_changes_between_members_as_percent_of_their_mean_size": 22.0}, "ωB97M-V in C-PCM against ωB97M-V": {"on_each_member's_sign": {"agree": 2, "disagree": 0}, "on_each_pair's_order": {"agree": 1, "disagree": 0}, "mean_difference": 9.1, "mean_absolute_difference_as_percent_of_the_mean_size": 16.7, "mean_absolute_difference_in_changes_between_members_as_percent_of_their_mean_size": 29.1}}}, {"quantity": "the free energy of the whole reaction with the neutral reagent, between separate molecules with no explicit water at 25 °C, in kJ/mol", "methods_and_checks": ["Each cluster is a free molecule, whose name gives the bond that breaks after a dash, or as atoms 1 and 2 of its SMILES, and one step's rate isn't a film's etch rate. The functionals' values are def2-TZVPD single points by PySCF 2.15.1, in SMD water unless another continuum is named, on B3LYP-D4's structures, which a learned potential proposed, and with B3LYP-D4's vibrations. Any CCSD(T) is Psi4 1.11's DLPNO, with MP2's correction to the basis limit and ωB97M-V's solvation. The separate reactants are the cluster alone, and the etchant with its waters, each at 1 mol/L but for water, which is pure.", "Against eight measured equilibria, ωB97M-V's net reactions are 28 kJ/mol (109%) too favourable for the four in which HF replaces a borate's OH, and 6 (47%) off on average for the rest."], "members": [{"member": "Si(NH₂)₃–N(SiH₃)₂", "ωB97M-V": -27.6, "PBE0-D3(BJ)": -22.2, "r²SCAN-D4": -30.2, "LC-ωPBE-D3(BJ)": -20.0, "CCSD(T)": -27.6, "ωB97M-V in C-PCM": -28.0}, {"member": "SiF₃–N(SiH₃)₂", "ωB97M-V": -20.2, "PBE0-D3(BJ)": -16.4, "r²SCAN-D4": -24.9, "LC-ωPBE-D3(BJ)": -12.8, "CCSD(T)": -22.2, "ωB97M-V in C-PCM": -21.6}], "agreement": {"margin": 4.0, "all methods": {"on_each_member's_sign": {"agree": 2, "disagree": 0}, "on_each_pair's_order": {"agree": 1, "disagree": 0}}, "PBE0-D3(BJ) against ωB97M-V": {"on_each_member's_sign": {"agree": 2, "disagree": 0}, "on_each_pair's_order": {"agree": 1, "disagree": 0}, "mean_difference": 4.6, "mean_absolute_difference_as_percent_of_the_mean_size": 19.2, "mean_absolute_difference_in_changes_between_members_as_percent_of_their_mean_size": 21.6}, "r²SCAN-D4 against ωB97M-V": {"on_each_member's_sign": {"agree": 2, "disagree": 0}, "on_each_pair's_order": {"agree": 1, "disagree": 0}, "mean_difference": -3.65, "mean_absolute_difference_as_percent_of_the_mean_size": 15.3, "mean_absolute_difference_in_changes_between_members_as_percent_of_their_mean_size": 28.4}, "LC-ωPBE-D3(BJ) against ωB97M-V": {"on_each_member's_sign": {"agree": 2, "disagree": 0}, "on_each_pair's_order": {"agree": 1, "disagree": 0}, "mean_difference": 7.5, "mean_absolute_difference_as_percent_of_the_mean_size": 31.4, "mean_absolute_difference_in_changes_between_members_as_percent_of_their_mean_size": 2.7}, "CCSD(T) against ωB97M-V": {"on_each_member's_sign": {"agree": 2, "disagree": 0}, "on_each_pair's_order": {"agree": 1, "disagree": 0}, "mean_difference": -1.0, "mean_absolute_difference_as_percent_of_the_mean_size": 4.2, "mean_absolute_difference_in_changes_between_members_as_percent_of_their_mean_size": 27.0}, "ωB97M-V in C-PCM against ωB97M-V": {"on_each_member's_sign": {"agree": 2, "disagree": 0}, "on_each_pair's_order": {"agree": 1, "disagree": 0}, "mean_difference": -0.9, "mean_absolute_difference_as_percent_of_the_mean_size": 3.8, "mean_absolute_difference_in_changes_between_members_as_percent_of_their_mean_size": 13.5}}}]}